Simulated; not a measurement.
{"formula": "Ca2Pd2In3", "space_group": "C2/m", "property": "electric field gradients and quadrupole couplings", "method": {"name": "r²SCAN", "program": "our DFT code", "known_error": "In our tests on 74 crystals, 83 quadrupole couplings of various elements lay typically 10% from the measured ones, and within 25% four times in five, though small ones can be far off."}, "notes": ["The gradients are for atoms at rest. Vzz is the tensor's principal value of largest size. A coupling is the size of eQVzz/h, for the isotope's tabulated quadrupole moment Q (Stone, IAEA, INDC(NDS)-0833, 2021). A site's number counts its element's sites in the structure's order.", "Spin–orbit coupling is left out, which can move the gradients at and beside In. In our tests it moved some heavy elements' by next to nothing, and Bi's in Bi₂Se₃ by over half.", "The gradient at Pd is what is left of large parts that cancel. In our repeats of gradients over 0.3 × 10²¹ V/m² that passed our other checks, our DFT code's and VASP's sizes differed by over a quarter at 3 of 36 sites of Pd and 12 of 55 of Pt."], "caution": "Some of these results are doubtful; see the notes after them.", "values": {"sites": {"Ca": {"Vzz_1e21_V_per_m2": -2.27, "asymmetry": 0.36, "isotope": "43Ca", "quadrupole_coupling_size_MHz": 2.24, "highest_NQR_line_MHz": 0.473}, "Pd": {"Vzz_1e21_V_per_m2": 7.98, "asymmetry": 0.29, "isotope": "105Pd", "quadrupole_coupling_size_MHz": 127, "highest_NQR_line_MHz": 37.6}, "In1": {"Vzz_1e21_V_per_m2": -17.2, "asymmetry": 0.95, "Vzz_axis": "along b", "isotope": "115In", "quadrupole_coupling_size_MHz": 321, "highest_NQR_line_MHz": 49.4}, "In2": {"Vzz_1e21_V_per_m2": 6.79, "asymmetry": 0.89, "Vzz_axis": "at 67° to its shortest bond (to Pd)", "isotope": "115In", "quadrupole_coupling_size_MHz": 127, "highest_NQR_line_MHz": 19.7}}}, "structure": {"cell": {"a": 10.432, "b": 4.471, "c": 7.533, "beta": 114.03}, "sites": [["Ca", "4i", 0.355, 0, 0.2188], ["Pd", "4i", 0.3687, 0, 0.7986], ["In", "2a", 0, 0, 0], ["In", "4i", 0.1342, 0, 0.4483]], "relaxed_in": "r²SCAN", "starting_structure": "a calculated one from the Alexandria database"}, "ground_state": {"method": "r²SCAN", "program": "our DFT code", "energy_above_hull_meV_per_atom": 35, "magnetic_order": "none"}, "notes_on_the_results": {"notes": ["By Löwdin's projections, In1's p orbital along the axis of Vzz holds 0.93 electrons, and the two across it 0.75 each on average; In2's p orbital along the axis of Vzz holds 0.71 electrons, and the two across it 0.79 each on average. These counts move charge from anions to cations, so they compare only between sites with like neighbours, and to about 0.03 electron. In our tests an imbalance of under 0.2 electron followed the gradient poorly.", "At Ca and Pd, a coarser mesh of k-points may change the gradient by up to a quarter, or by 0.04 × 10²¹ V/m² where it is small.", "Where the asymmetry is near 1, Vzz's sign and axis say little."]}, "run_times": {"this_property": ["Our DFT code, r²SCAN single point with electric field gradients, 2 runs (7 atoms): 14 s (1,200 k-points) and 26 s (2,673 k-points) on 16 vCPUs (AMD EPYC).", "Our DFT code, r²SCAN single point (7 atoms, 576 k-points): 11 s on 16 vCPUs (AMD EPYC).", "Together these used 14 vCPU-minutes."]}}